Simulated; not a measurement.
{"formula": "PdSeO3", "space_group": "Pnma", "property": "orbital make-up of the electronic states", "method": {"name": "r²SCAN, with Löwdin's projections of the states", "program": "our DFT code", "known_error": "In our tests on 61 crystals, our DFT code and VASP agreed within 0.05 eV on a centre and 1 point on a share nine times in ten, but another choice of orbitals often changes a share by 10 to 60% of itself, and typically moves a centre by 0.1 eV, or by 0.3 for an early metal's d and 0.7 for a metal's p."}, "notes": ["Our DFT code projects the states on free atoms' orbitals, made orthogonal by Löwdin's method, and our own script averages over energy, so counts and shares are approximate.", "A shell's centre is the mean energy of the middle 80% of its filled states, over all its element's atoms, and its marks are the means around their 10% and 90% points. Its count includes its share of the bonds, so a formally empty shell has one too.", "What a shell has below the lowest energy that is counted, as in the 2s bands of N, O and F, is left out, so its count can be short.", "Energies are from the valence-band top, and states are counted down to −12 eV. A shell may have gaps between its marks, so its centre is a mean and needn't be a level. Weight in a distant band can pull a mark far out, and the centre too.", "The shares of the highest filled and the lowest empty state are means over any states that are degenerate with them. Those within 0.3 eV can differ, since a flatter band nearby can outweigh that state.", "The rest of the states lies in shells that aren't named, such as most elements' outer s, or in no orbital, as between the atoms. Most metals' empty p shells aren't projected on, so their neighbours' counts and shares take in part of that weight.", "These states are calculated without spin–orbit coupling, which would split Se 4p.", "The remaining notes are on the crystal's structure and ground state.", "In our tests on compounds of Rh, Ir, Pd, Pt or Au with oxygen or a halogen, the gap in r²SCAN was typically 30 to 50% narrower than HSE06's, which may itself be too wide."], "values": {"filled_shells": {"Pd 4d": {"electrons_per_atom": 8.5, "centre_eV": -1.68, "lower_mark_eV": -5.3, "upper_mark_eV": -0.4}, "Se 4p": {"electrons_per_atom": 2.1, "centre_eV": -5.74, "lower_mark_eV": -7.5, "upper_mark_eV": -1.8}, "O 2p": {"electrons_per_atom": 4.7, "centre_eV": -4.08, "lower_mark_eV": -7.2, "upper_mark_eV": -1.2}}, "shares_within_0.3_eV_of_the_valence_band_top_percent": {"Pd 4d": 65, "O 2p": 31, "Se 4p": 1, "the rest": 4}, "shares_within_0.3_eV_of_the_conduction_band_bottom_percent": {"Pd 4d": 50, "O 2p": 25, "Se 4p": 11, "the rest": 14}, "shares_of_the_highest_filled_state_percent": {"Pd 4d": 64, "O 2p": 32, "the rest": 4}, "shares_of_the_lowest_empty_state_percent": {"Pd 4d": 52, "O 2p": 17, "Se 4p": 16, "the rest": 15}}, "structure": {"cell": {"a": 6.716, "b": 7.009, "c": 5.904}, "sites": [["Pd", "4a", 0, 0, 0], ["Se", "4c", 0.0665, 0.25, 0.4632], ["O", "4c", 0.0756, 0.25, 0.154], ["O", "8d", 0.2081, 0.0571, 0.5177]], "relaxed_in": "r²SCAN", "starting_structure": "a calculated one from the Alexandria database"}, "ground_state": {"method": "r²SCAN", "program": "our DFT code", "energy_above_hull_meV_per_atom": 20, "magnetic_order": "none"}, "notes_on_the_results": {"notes": ["The remaining notes are on the crystal's structure and ground state.", "The crystal lies 20 meV per atom above another structure of this formula, a measured one (COD 4333283) in space group P2_1/m."]}, "run_times": {"this_property": ["Our DFT code, r²SCAN single point with density of states (20 atoms, 80 k-points, 720-point k-mesh for the density of states): 38 s on 16 vCPUs (AMD EPYC)."]}}